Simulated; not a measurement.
{"formula": "Ba3OS2", "space_group": "P-3m1", "property": "band gap", "method": {"name": "HSE06, without phonons or spin–orbit coupling, but for the values that name the coupling", "program": "dft", "known_error": "In our tests on 150 semiconductors to which it gave 1 to 4 eV, HSE06 missed the measured gap by 0.3 eV on average, and was up to about 1 eV too narrow in ionic ones."}, "structure": {"cell": {"a": 4.292, "c": 10.61}, "sites": [["Ba", "1a", 0, 0, 0], ["Ba", "2d", "1/3", "2/3", 0.3632], ["O", "1b", 0, 0, 0.5], ["S", "2d", "1/3", "2/3", 0.8182]], "relaxed_in": "r²SCAN+rVV10", "starting_structure": "a calculated one from the Open Quantum Materials Database"}, "values": {"band_gap_eV": 3.06, "gap_type": "indirect", "valence_top_at": "Γ", "conduction_bottom_at": "M", "least_direct_gap_eV": 3.18, "least_direct_gap_at": "M", "band_gap_with_spin_orbit_eV": 3.02}, "ground_state": {"method": "r²SCAN+rVV10", "program": "dft", "energy_above_hull_meV_per_atom": 77, "band_gap_eV": 2.4, "magnetic_order": "none"}, "notes_on_the_results": {"notes": ["The gap with spin–orbit coupling is HSE06's, less the 0.04 eV that the coupling takes from the gap in r²SCAN on this structure."]}, "run_times": {"this_property": ["HSE06 single point with band energies (6 atoms, 81 k-points, bands at 4 k-points): 14 s on 16 vCPUs (AMD EPYC).", "r²SCAN single point, 2 runs (6 atoms): 6 s (81 k-points) and 8 s (243 k-points) on 4 vCPUs (AMD EPYC).", "r²SCAN single point with band energies, 2 runs (6 atoms, 81 k-points): 5 s (bands at 11 k-points) and 8 s (bands at 58 k-points) on 4 vCPUs (AMD EPYC).", "r²SCAN+SOC single point with band energies (6 atoms, 81 k-points, with a search for the band edges over many further k-points): 8 s on 16 vCPUs (AMD EPYC).", "Together these used 7.7 vCPU-minutes.", "Of these, the runs added for a study of the band edges with spin–orbit coupling (methods run: r²SCAN, r²SCAN+SOC) used 3.9 vCPU-minutes.", "A calculation may also rest on runs that weren't added for it."]}}